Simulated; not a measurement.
{"formula": "Na2CaLuF8", "space_group": "I-4m2", "property": "relaxed structure and formation energy", "method": {"name": "r²SCAN", "program": "dft", "known_error": "On oxides and halides in our tests, it missed measured formation enthalpies by 0.07 eV per atom and volumes by 1% on average. Its competing phases and elements may have used any of our builds. Put on one zero, their energies agreed within 0.13 meV per atom in nine of ten, but about one magnetic run in fifty ended in another state."}, "notes": ["A learned potential took the relaxation's first steps, and DFT finished it. No distortion of lower symmetry was looked for, except any that an order of spins or orbitals brings, so the crystal may be unstable against one.", "The hull is built from a list of measured and predicted phases of these elements, in the same method. Most of those were relaxed by a learned potential and then loosely by DFT, which in a few left the potential's cell as it was.", "The states at the Fermi level are averaged over about 0.1 eV.", "A label such as Na1 counts that element's sites, in the structure's order.", "The formation energy is relative to bcc Na, fcc Ca, hcp Lu (ferromagnetic in r²SCAN, unlike the real metal; the moments lower that metal by about 25 meV per Lu atom) and F₂ molecules.", "Our list of phases has no other structure of this formula, so none was compared.", "Without a U, r²SCAN can turn an insulating oxide or halide with moments into a metal.", "r²SCAN can give a metal moments that are too large, or that the real one lacks, and can choose the wrong order."], "caution": "Some of these results are doubtful; see the notes after them.", "structure": {"cell": {"a": 5.37, "c": 10.707}, "sites": [["Na", "2a", 0, 0, 0], ["Na", "2c", 0, 0.5, 0.25], ["Ca", "2b", 0, 0, 0.5], ["Lu", "2d", 0, 0.5, 0.75], ["F", "16j", 0.2338, 0.2605, 0.6297]], "relaxed_in": "r²SCAN", "before_relaxation": {"source": "a calculated one from the Alexandria database", "space_group": "I-4m2", "cell": {"a": 5.476, "c": 10.818}, "sites": [["Na", "2a", 0, 0, 0], ["Na", "2c", 0, 0.5, 0.25], ["Ca", "2b", 0, 0, 0.5], ["Lu", "2d", 0, 0.5, 0.75], ["F", "16j", 0.2315, 0.2611, 0.63]]}}, "values": {"formation_energy_eV_per_atom": -3.485, "energy_above_hull_meV_per_atom": 53, "cohesive_energy_eV_per_atom": 4.78, "band_gap_eV": 0.0, "states_at_fermi_level_per_eV_per_atom": 0.54, "unenhanced_sommerfeld_coefficient_mJ_per_K2_per_mol_of_atoms": 1.28, "density_g_per_cm3": 4.44, "volume_Å3_per_atom": 12.87, "magnetic_order": "ferromagnetic", "kind_of_order_is_decided_in_this_method": false, "net_moment_μB_per_formula_unit": 1.0, "dimensions_of_bonding": 3, "is_polar": false, "nearest_neighbours_Å": {"Lu–F": 2.21, "Ca–F": 2.34, "Na–F": 2.37}, "neighbours": {"Na1": "8 F at 2.37 Å [NaF₈ cube]", "Na2": "8 F at 2.38 Å [NaF₈ cube]", "Ca": "8 F at 2.34 Å [CaF₈ cube]", "Lu": "8 F at 2.21 Å [LuF₈ cube]", "F": "1 Lu at 2.21 Å, 1 Ca at 2.34 Å and 2 Na at 2.37 and 2.38 Å"}, "shortest_distances_of_other_pairs_Å": {"Na–Na": 3.79, "Na–Ca": 3.79, "Na–Lu": 3.79, "Ca–Lu": 3.79}, "lowest_mixture_of_other_formulas": [{"formula": "NaCaLuF6", "space_group": "P3", "share_of_atoms": 0.75, "formation_energy_eV_per_atom": -4.056, "structure_is_by_analogy": true}, {"formula": "NaF", "space_group": "Fm-3m", "share_of_atoms": 0.167, "formation_energy_eV_per_atom": -2.951, "structure_is_from": "the Materials Project"}, {"formula": "F2", "space_group": "C2/c", "share_of_atoms": 0.083, "formation_energy_eV_per_atom": -0.048, "structure_is_from": "the Materials Project"}], "energy_above_that_mixture_meV_per_atom": 53}, "notes_on_the_results": {"notes": ["A rougher run with slight opposed spins ended close enough in energy to parallel spins that those may not be the lowest, so the kind of order isn't decided.", "Through its 8 F, each Na shares edges with 4 Na, 4 Ca and 4 Lu. Through its 8 F, Ca shares edges with 8 Na and 4 Lu. Through its 8 F, Lu shares edges with 8 Na and 4 Ca.", "The Lu ions lie on a symmetry axis and, by a rough count from the net moment, may have their d level partly filled. Uniform strains that split it led to no clearly lower state, but no run started from a Jahn–Teller distortion that alternates from ion to ion. So r²SCAN could have missed a gap that needs such a distortion, or an order of the orbitals or charges.", "Its Fermi level lies about 0.3 eV below a gap of about 7.8 eV, with 1 hole between them for every 12 atoms."]}, "run_times": {"relaxation_and_ground_state": ["The learned potential PET-MAD, first guess at the structure, which DFT may not use (12 atoms): 10 s on 4 vCPUs (AMD EPYC).", "r²SCAN single point, 9 runs: from 15 s (12 atoms, 75 k-points, spin-polarised, light settings) to 31 s (24 atoms, 64 k-points, spin-polarised, light settings) on 4 vCPUs (Intel Xeon), summing to 3.0 min.", "r²SCAN single point, 3 runs (spin-polarised): from 12 s (24 atoms, 64 k-points, light settings) to 22 s (12 atoms, 600 k-points) on 16 vCPUs (Intel Xeon), summing to 49 s.", "r²SCAN relaxation (12 atoms, 245 k-points, spin-polarised, 5 steps): 12 s on 16 vCPUs (Intel Xeon).", "r²SCAN single point with band energies, 2 runs (12 atoms, 600 k-points, spin-polarised): 21 s (bands at 6 k-points) and 48 s (bands at 153 k-points) on 16 vCPUs (Intel Xeon).", "Together these used 47 vCPU-minutes."]}}